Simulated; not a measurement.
{"formula": "SrPt2GeSi", "space_group": "P4/nmm", "property": "relaxed structure and formation energy", "method": {"name": "r²SCAN", "program": "our DFT code", "known_error": "On alloys and other crystals with few anions or none in our tests, it missed measured formation enthalpies by 0.05 eV per atom and volumes by 1.5% on average. Its competing phases and elements may have used any of our builds. Put on one zero, their energies agreed within 0.13 meV per atom in nine of ten, but about one magnetic run in fifty ended in another state."}, "notes": ["A learned potential took the relaxation's first steps, and DFT finished it. No distortion of lower symmetry was looked for, except any that an order of spins or orbitals brings, so the crystal may be unstable against one.", "The values with spin–orbit coupling rest on a further run, with no atom moved. All the others leave it out. In our tests on six compounds, our DFT code and VASP differed by 0.01 eV per atom on average in the coupling's effect on the formation energy.", "The hull is built from a list of measured and predicted phases of these elements, in the same method. Most of those were relaxed by a learned potential and then loosely by DFT, which in a few left the potential's cell as it was.", "In our tests the cohesive energies of 22 transition metals missed by 0.4 eV per atom on average, and a compound carries its elements' errors in proportion.", "The states at the Fermi level are averaged over about 0.1 eV.", "A label such as Pt1 counts that element's sites, in the structure's order.", "The formation energy is relative to fcc Sr (ferromagnetic in r²SCAN, unlike the real metal; the moments lower that metal by about 8 meV per Sr atom), fcc Pt, diamond Ge and diamond Si.", "Our list of phases has no other structure of this formula, so none was compared."], "values": {"formation_energy_eV_per_atom": -0.92, "energy_above_hull_meV_per_atom": 11, "cohesive_energy_eV_per_atom": 5.26, "band_gap_eV": 0.0, "states_at_fermi_level_per_eV_per_atom": 0.44, "unenhanced_sommerfeld_coefficient_mJ_per_K2_per_mol_of_atoms": 1.03, "density_g_per_cm3": 10.13, "volume_Å3_per_atom": 18.96, "magnetic_order": "none", "formation_energy_with_spin_orbit_eV_per_atom": -0.899, "band_gap_with_spin_orbit_eV": 0.0, "states_at_fermi_level_with_spin_orbit_per_eV_per_atom": 0.44, "dimensions_of_bonding": 3, "is_polar": false, "nearest_neighbours_Å": {"Pt–Si": 2.43, "Pt–Ge": 2.56, "Sr–Ge": 3.29}, "neighbours": {"Sr": "4 Ge at 3.29 Å, 8 Pt (4 at 3.29 and 4 at 3.32 Å) and 4 Si at 3.36 Å [1 more Si at 3.69 Å]", "Pt1": "4 Si at 2.49 Å, 4 Pt at 3.09 Å and 4 Sr at 3.32 Å", "Pt2": "1 Si at 2.43 Å, 4 Ge at 2.56 Å and 4 Sr at 3.29 Å", "Ge": "4 Pt at 2.56 Å, 4 Ge at 3.09 Å and 4 Sr at 3.29 Å", "Si": "5 Pt (1 at 2.43 and 4 at 2.49 Å) and 4 Sr at 3.36 Å [1 more Sr at 3.69 Å]"}, "shortest_distances_of_other_pairs_Å": {"Si–Si": 3.9}, "lowest_mixture_of_other_formulas": [{"formula": "SrPt2Ge2", "space_group": "P2_1/c", "share_of_atoms": 0.5, "formation_energy_eV_per_atom": -0.858, "structure_is_by_analogy": true}, {"formula": "SrPt2Si2", "space_group": "C2/c", "share_of_atoms": 0.5, "formation_energy_eV_per_atom": -1.004, "structure_is_from": "our own calculations"}], "energy_above_that_mixture_meV_per_atom": 11}, "structure": {"origin_choice": 2, "cell": {"a": 4.374, "c": 9.911}, "sites": [["Sr", "2c", 0.25, 0.25, 0.2526], ["Pt", "2a", 0.75, 0.25, 0], ["Pt", "2c", 0.25, 0.25, 0.6349], ["Ge", "2b", 0.75, 0.25, 0.5], ["Si", "2c", 0.25, 0.25, 0.8801]], "relaxed_in": "r²SCAN", "before_relaxation": {"source": "a calculated one from the Open Quantum Materials Database", "space_group": "P4/nmm", "origin_choice": 2, "cell": {"a": 4.397, "c": 9.998}, "sites": [["Sr", "2c", 0.25, 0.25, 0.252], ["Pt", "2a", 0.75, 0.25, 0], ["Pt", "2c", 0.25, 0.25, 0.6364], ["Ge", "2b", 0.75, 0.25, 0.5], ["Si", "2c", 0.25, 0.25, 0.8798]]}}, "notes_on_the_results": {"notes": ["The relaxed crystal is itself among the listed phases, one from OQMD.", "No lower state came from starting with parallel spins."]}, "run_times": {"relaxation_and_ground_state": ["The learned potential PET-MAD, first guess at the structure, which DFT may not use (10 atoms): 10 s on 4 vCPUs (AMD EPYC).", "Our DFT code, r²SCAN single point, 5 runs (10 atoms): from 8 s (192 k-points, light settings) to 16 s (486 k-points) on 4 vCPUs (AMD EPYC), summing to 64 s.", "Our DFT code, r²SCAN relaxation (10 atoms, 196 k-points, 4 steps): 14 s on 4 vCPUs (AMD EPYC).", "Our DFT code, r²SCAN relaxation (10 atoms, 486 k-points, 5 steps): 12 s on 16 vCPUs (AMD EPYC).", "Our DFT code, r²SCAN single point with band energies (10 atoms, 256 k-points, bands at 126 k-points): 9 s on 16 vCPUs (AMD EPYC).", "Our DFT code, r²SCAN single point with density of states (10 atoms, 147 k-points, 1,176-point k-mesh for the density of states): 13 s on 4 vCPUs (AMD EPYC).", "Our DFT code, r²SCAN+SOC single point with density of states (10 atoms, 147 k-points, 1,176-point k-mesh for the density of states): 26 s on 16 vCPUs (AMD EPYC).", "Together these used 19 vCPU-minutes."]}}